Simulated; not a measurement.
{"defect": "interstitial H", "place": "4.6 Å into the amorphous HfO₂ from interface 2, the N face, (000-1), of GaN under HfO₂", "stack": "HfO₂ on GaN(0001)", "series": ["interstitial H in a stack of HfO₂ on GaN(0001), by its depth at interface 2, the N face, (000-1), of GaN under HfO₂"], "model": "The clean cell has 263 atoms and is 11.5 × 11.5 Å in the plane. It repeats 13 Å of GaN and 10 Å of amorphous HfO₂, with no vacuum. The cell is a periodic stack of 13 Å of GaN(0001), at its own r²SCAN lattice in the plane, and 10 Å of amorphous HfO₂, of about 9.7 g/cm³. The channel's two faces have 14 Ga–O, 12 N–Hf, 3 N–H and 1 Ga–H bonds. The film has just enough oxygen to close every shell. The learned potentials NEP89 and PET-MAD melted the film and cooled it over about 110 ps, with restraints that kept the faces' chosen bonds, the layers and a small dipole, and kept it from crystallising. It was chosen from several such quenches for a clean gap and a weak field in the channel, in r²SCAN. r²SCAN made and undid 12 defects in it, to let it settle, and relaxed its atoms and its period. A real interface has many local structures, and this is only one model.", "method": "Plane-wave PAW DFT in our DFT code, with waves that fade out about a cutoff of 510 eV and end at 561, the one k-point (¼, ¼, ¼) and 0.01 eV of Gaussian smearing. The meta-GGA r²SCAN and the screened hybrid HSE06 each relaxed all the atoms, at a fixed lattice. The learned potential PET-MAD, which knows no charge, relaxed 74 starts near this site and proposed 29 forms. Rough neutral single points, and then the relaxed states' orbitals, suggested which charges could be stable with the Fermi level between about -0.9 and 4.6 eV on HSE06's scale below. No charge past ±4 was tried, nor past ±2 in a cell that differs from the clean one only by an O atom or an added H. r²SCAN relaxed the likeliest forms, and some that were built by rule, with the charge +1, 0 or −1. In each charge that it held, it also relaxed any new form among the lowest two that another learned potential found from those forms and 32 or more distortions. That search had two rounds, whose starts and forms are counted together, repeats included. The second had more and other distortions, and handed up to twice as many forms to r²SCAN. HSE06 relaxed the lowest of them and further starts, with the charge +1, 0 or −1. Each charge's lowest state was then solved again, in every functional, with a free spin and a search for lower electronic states. A charge counts only if it stays at the defect. Its periodic images are removed by this study's own solution of Komsa and Pasquarello's model, with a Gaussian charge and a fitted dipole between layers of calculated permittivity, lined up at the far atoms. As a check, HSE06 relaxed each state again in a cell of twice the area, without that search. A layer's band edges are calculated apart, in the same functional on a k-mesh, and lined up by the potential at its inner atoms. They are the bulk material's, and lack a thin layer's confinement, though a monolayer's are those of the lone sheet. A crystal's have r²SCAN's shift from spin–orbit coupling, which nothing else has, and a glass's lie in the tails of its bands. No energy has vibrations or temperature.", "known_errors": "Against 10 measured levels of dangling bonds at Si and SiC under SiO₂, HSE06 was 0.58 eV off on average (28% of the gap). That failed our check, as it did no better between like cases than predicting no change. On Si its +1/0 levels were on average 0.31 eV too low (28%), and its 0/−1 levels 0.13 eV too high (12%). On SiC those of a C adatom over a second-layer C, which may not be the measured centre, were 2.01 eV too high (62%). On the hollow site, which was tried afterwards, its +1/0 level was 0.43 eV too low (13%), and its 0/−1 level 0.92 eV too high (28%). Against 46 measured levels of main-group defects in bulk crystals, placed in the middle of such stacks' channels, HSE06 gave a value for 43, and was 0.13 eV off on average (7% of the gap). That missed our marks, but beat predicting no change between like cases. Against 24 measured levels of transition metals placed likewise, HSE06 was 0.18 eV off on average (13% of the gap). That passed our check. Against 9 measured levels in insulators, which are less surely assigned, HSE06 gave a value for 7, and was 0.54 eV off on average (8% of the insulator's calculated gap), mostly too low. That missed our marks, but beat predicting no change between like cases. Against 36 measured valence offsets at insulators, HSE06 was 0.73 eV off on average (36% of their size), mostly too low. That missed our marks, but beat predicting no change between like cases. HSE06's isotropic hyperfine couplings were a median of 22% from 9 measured ones. That missed our marks, but beat predicting no change between like cases. This stack's HSE06 barrier for holes from GaN into amorphous HfO₂, at its (0001) face, is 0.45 eV (75%) over the median of 5 laboratories' measurements, which span 1.1 eV. This stack's HSE06 barrier for holes from GaN into amorphous HfO₂, at its (000-1) face, is 0.71 eV (51%) under one laboratory's measurement. A 4×4 k-mesh moved r²SCAN's formation energies of seven defects by up to 0.03 eV (about 1%) in a stack on Si that is 12 Å wide, and a Si vacancy's by 0.18 eV (about 5%) in one of 11 Å. The search for forms had one round unless the method says two, and it can miss a lower one, above all in a glass. After one round, a harder search put some charge over 0.1 eV lower in r²SCAN in 18 of 70 random defects, by 0.55 eV on average (19% of those formation energies) and up to 1.3. After two, a third round did so in 8 of 50 others, by 0.47 eV on average (23% of those formation energies) and up to 1.0. A state with fewer than two unpaired electrons had our DFT code's light search for lower electronic states, and its standard one lowered none of 180 such states. In 139 defects, VASP's r²SCAN levels on the same structures differed by 0.02 eV on average (0.8% of the first layer's HSE06 gap).", "notes": ["In HSE06's charge 0 the H is no atom or hydride, but still a proton on an anion, and each electron beyond charge +1 lies on the stack's own atoms beside it.", "The defect may have further levels in its own layer's wider gap, since a charge whose orbital lies in the bands of GaN can't be kept on it here.", "At a level outside the gap of GaN, one of the two charges would in time give its carrier to those bands. It stays at the defect here, since this thin cell's gap is wider or its own atoms hold it."], "conventions": "Edges, levels and orbitals count from each functional's own valence edge of GaN, where that layer comes nearest to the defect. A formation energy has the Fermi level there, and exchanges atoms with H₂ molecules. Atoms keep their numbers in the clean stack. The near atoms' places count from the defect's centre, with z across the layers. Each is at its periodic image nearest that, so a bond may cross the cell's edge. An IAO charge is an atom's charge in our DFT code's intrinsic atomic orbitals. A distortion includes any shift of whole layers against each other, which so small a cell can exaggerate.", "band_edges_eV": {"HSE06": {"GaN": {"valence": 0.0, "conduction": 3.21}, "amorphous HfO₂": {"valence": -0.91, "conduction": 4.64}}, "HISS": {"GaN": {"valence": 0.0, "conduction": 4.06}, "amorphous HfO₂": {"valence": -1.08, "conduction": 5.28}}, "TASK": {"GaN": {"valence": 0.0, "conduction": 3.11}, "amorphous HfO₂": {"valence": -0.78, "conduction": 4.54}}, "r²SCAN": {"GaN": {"valence": 0.0, "conduction": 2.36}, "amorphous HfO₂": {"valence": -0.72, "conduction": 3.73}}, "G₀W₀ from HSE06, in the bulk crystal, on HSE06's scale, with no like correction to the defect's levels": {"known_error": "G₀W₀'s edges aren't shown to be better than the hybrids'. It has no vertex terms or vibrations, its gap of Si is 1.41 eV, or 26% over the 1.12 measured at room temperature, and a start from r²SCAN made seven crystals' gaps 6 to 15% narrower.", "GaN": {"valence": -0.8, "conduction": 3.11}}}, "lowest held charges as the Fermi level rises through the gap of GaN": {"HSE06": ["+1", "−1"], "HISS": ["+1", "−1"], "TASK": ["+1", "−1"], "r²SCAN": ["+1", "−1"]}, "charge_transition_levels": [{"charges": "+1/0", "eV": {"HSE06": 3.99, "HISS": 4.39, "TASK": 3.88, "r²SCAN": 3.39}, "against GaN": {"over the conduction edge": ["HSE06", "HISS", "TASK", "r²SCAN"]}, "in_HSE06": {"both_charges_can_be_the_lowest": false, "mass_weighted_distortion_angstrom_root_u": 13.2, "note": "The two charges differ in their bonds, so the distortion and any relaxation energy include that rebonding, which may have a barrier.", "from the edges of GaN, eV": {"over_valence": 3.99, "under_conduction": -0.78}, "from the edges of amorphous HfO₂, eV": {"over_valence": 4.9, "under_conduction": 0.65}, "at the fixed atoms of charge 0": {"vertical_level_eV": 2.31, "relaxation_energy_eV": 1.69}, "eV in a cell of twice the area": 4.03}}, {"charges": "+1/−1", "eV": {"HSE06": 2.78, "HISS": 3.13, "TASK": 2.43, "r²SCAN": 2.18}, "against GaN": {"in the gap": ["HSE06", "HISS", "TASK", "r²SCAN"]}, "in_HSE06": {"both_charges_can_be_the_lowest": true, "mass_weighted_distortion_angstrom_root_u": 17.0, "note": "The two charges differ in their bonds, so the distortion and any relaxation energy include that rebonding, which may have a barrier.", "from the edges of GaN, eV": {"over_valence": 2.78, "under_conduction": 0.43}, "from the edges of amorphous HfO₂, eV": {"over_valence": 3.69, "under_conduction": 1.86}, "eV in a cell of twice the area": 2.77}}, {"charges": "0/−1", "eV": {"HSE06": 1.57, "HISS": 1.87, "TASK": 0.98, "r²SCAN": 0.97}, "against GaN": {"in the gap": ["HSE06", "HISS", "TASK", "r²SCAN"]}, "in_HSE06": {"both_charges_can_be_the_lowest": false, "mass_weighted_distortion_angstrom_root_u": 7.0, "note": "The two charges differ in their bonds, so the distortion and any relaxation energy include that rebonding, which may have a barrier.", "from the edges of GaN, eV": {"over_valence": 1.57, "under_conduction": 1.64}, "from the edges of amorphous HfO₂, eV": {"over_valence": 2.49, "under_conduction": 3.07}, "eV in a cell of twice the area": 1.52}}], "charge_states": [{"charge": "+1", "in_HSE06": {"net_spin_moment_mu_B": 0, "atoms": [{"atom": "H264", "bonds_angstrom": {"O256": 0.963}, "iao_charge": 0.39}, {"atom": "O152", "bonds_angstrom": {"Ga137": 1.904, "Hf223": 2.052, "Hf238": 2.154}, "bond_angles_degrees": [111.2, 112.8, 127.3], "iao_charge": -0.76, "iao_charge_in_the_clean_stack": -0.79}, {"atom": "Hf222", "bonds_angstrom": {"O156": 2.05, "O179": 2.089, "O211": 2.112, "O218": 2.211, "O193": 2.213, "O235": 2.246, "O234": 2.417}, "iao_charge": 1.63, "iao_charge_in_the_clean_stack": 1.64}, {"atom": "O153", "bonds_angstrom": {"Ga138": 1.824, "Hf204": 1.944}, "bond_angles_degrees": [118.2], "iao_charge": -0.77, "iao_charge_in_the_clean_stack": -0.76}, {"atom": "O176", "bonds_angstrom": {"Hf223": 2.007, "Hf221": 2.168, "Hf184": 2.241, "Hf194": 2.642}, "bond_angles_degrees": [93.2, 96.6, 100.1, 107.0, 117.1, 137.6], "iao_charge": -0.76, "iao_charge_in_the_clean_stack": -0.77}, {"atom": "Hf238", "bonds_angstrom": {"O155": 1.914, "O158": 2.05, "O173": 2.132, "O218": 2.135, "O152": 2.154, "O195": 2.256}, "iao_charge": 1.54, "iao_charge_in_the_clean_stack": 1.52}, {"atom": "Hf178", "bonds_angstrom": {"O248": 1.989, "O240": 2.012, "O205": 2.055, "O199": 2.061, "O225": 2.235, "O171": 2.321}, "iao_charge": 1.51, "iao_charge_in_the_clean_stack": 1.51}, {"atom": "O186", "bonds_angstrom": {"Hf185": 2.02, "Hf196": 2.146, "Hf181": 2.352, "Hf184": 2.475}, "bond_angles_degrees": [86.7, 92.8, 94.5, 103.6, 144.1, 148.9], "iao_charge": -0.79, "iao_charge_in_the_clean_stack": -0.75}], "new_bonds_angstrom": {"O176–Hf221": 2.17, "Hf184–O186": 2.48, "O193–Hf222": 2.21, "O256–H264": 0.96}, "broken_bonds_angstrom": {"O152–Hf222": 3.29, "O153–Hf222": 2.88, "O176–Hf238": 2.99, "Hf178–O186": 3.31, "Hf226–O233": 3.26}, "largest_move_of_a_host_atom_angstrom": {"within 5 Å": 0.4, "beyond": 0.71}, "included_correction_for_periodic_images_eV": 0.05, "near_atoms_angstrom": {"H264": [0.05, 0.08, -0.09], "O256": [0.9, -0.36, -0.03], "O210": [0.52, 2.21, -0.8], "O239": [-1.15, -2.01, -0.67], "O262": [-1.29, 1.88, 0.85], "O246": [-1.51, 0.57, -1.89], "Hf261": [0.85, -2.48, -0.6], "O183": [0.71, 1.02, 2.49], "Hf263": [2.14, -0.29, 1.85], "Hf187": [2.26, 1.19, -1.35], "Hf212": [0.67, 2.65, 1.19], "O191": [1.6, 0.71], "Hf192": [-2.82, -0.7, -0.96], "Hf177": [-1.57, -1.13], "O248": [2.65, -1.84, 0.57], "O259": [1.12, 1.09, -2.97], "O232": [1.72, -1.71, -2.34], "O211": [-0.85, -1.75, -3.23], "O193": [0.0, -3.85, -2.25], "O179": [-3.25, -1.9, -2.56], "O195": [-0.6, 3.84, -2.48], "O173": [-2.91, 2.79, -2.66], "O234": [-3.08, -3.67, -0.92], "O240": [4.91, -0.1, 1.11], "Hf222": [-2.02, -3.51, -3.09], "Hf178": [4.62, -2.06, 0.74], "O171": [-5.02, -1.4, -0.51], "O199": [4.41, -2.85, -1.15], "O225": [4.17, -1.87, 2.92], "Hf204": [-4.14, -0.91, -4.14], "Hf185": [-4.95, -3.05, -1.75], "O205": [4.42, -3.99, 1.41], "Hf181": [3.64, -4.82, -1.12], "O156": [-1.0, -3.64, -4.86], "Hf238": [-2.24, 4.36, -3.94], "Hf194": [-4.59, 2.22, -3.7], "O218": [-1.8, -5.61, -2.43], "Hf221": [4.91, 3.91, -1.34], "O158": [-3.15, 2.91, -5.08], "O235": [-4.11, -4.33, -3.11], "Hf184": [-3.74, 5.69, -0.86], "O153": [-3.78, -2.54, -5.15], "O155": [-0.72, 4.77, -5.03], "O176": [-4.82, 4.54, -2.46], "O186": [-5.52, -4.71, -0.74], "Hf196": [5.79, -5.57, 1.22], "O152": [-3.67, 5.57, -5.0], "Ga138": [-4.31, -2.6, -6.89], "Hf223": [-5.49, 5.59, -4.04], "Ga137": [-3.39, -5.68, -6.88]}}, "change of HSE06's formation energy in a cell of twice the area, eV": 0.04, "higher_forms_without_the_electronic_search": {"r²SCAN": [{"eV_higher": 0.15, "net_spin_moment_mu_B": 0, "new_bonds_angstrom": {"O225–Hf263": 2.7, "O256–H264": 0.97}, "broken_bonds_angstrom": {"Hf226–O233": 3.25}}, {"eV_higher": 0.54, "net_spin_moment_mu_B": 0, "new_bonds_angstrom": {"O176–Hf221": 2.24, "Hf184–O186": 2.55, "O239–H264": 0.99}, "broken_bonds_angstrom": {"O176–Hf238": 2.87, "Hf178–O186": 3.09, "Hf226–O233": 3.01}}, {"eV_higher": 0.74, "net_spin_moment_mu_B": 0, "new_bonds_angstrom": {"O216–H264": 0.97}, "broken_bonds_angstrom": {"Hf226–O233": 3.2}}, {"eV_higher": 0.83, "net_spin_moment_mu_B": 0, "new_bonds_angstrom": {"O262–H264": 0.98}}, {"eV_higher": 0.98, "net_spin_moment_mu_B": 0, "new_bonds_angstrom": {"O176–Hf221": 2.2, "O183–H264": 0.98, "Hf184–O186": 2.43, "O193–Hf222": 2.34, "Hf222–O234": 2.6}, "broken_bonds_angstrom": {"O152–Hf222": 3.08, "O176–Hf238": 3.0, "Hf178–O186": 3.2, "Hf226–O233": 3.06}}]}}, {"charge": "0", "in_HSE06": {"net_spin_moment_mu_B": 1, "atoms": [{"atom": "H264", "bonds_angstrom": {"O256": 0.973}, "iao_charge": 0.37}, {"atom": "Hf260", "bonds_angstrom": {"O206": 2.0, "O207": 2.035, "O220": 2.047, "O262": 2.085, "O217": 2.137, "O216": 2.448}, "iao_charge": 1.41, "iao_charge_in_the_clean_stack": 1.55}, {"atom": "Hf192", "bonds_angstrom": {"O246": 2.062, "O239": 2.086, "O179": 2.125, "O216": 2.137, "O207": 2.177, "O171": 2.392, "O200": 2.561}, "iao_charge": 1.39, "iao_charge_in_the_clean_stack": 1.55}, {"atom": "Hf201", "bonds_angstrom": {"O159": 2.068, "O195": 2.095, "O259": 2.117, "O162": 2.181, "O175": 2.196, "O229": 2.317, "O155": 2.788}, "iao_charge": 1.67, "iao_charge_in_the_clean_stack": 1.67}, {"atom": "O210", "bonds_angstrom": {"Hf212": 2.054, "Hf177": 2.057, "Hf187": 2.106}, "bond_angles_degrees": [106.5, 108.2, 143.8], "iao_charge": -0.77, "iao_charge_in_the_clean_stack": -0.77}, {"atom": "Hf226", "bonds_angstrom": {"O244": 2.104, "O197": 2.184, "O182": 2.228, "O231": 2.228, "O243": 2.232, "O262": 2.257, "O253": 2.298, "O206": 2.452}, "iao_charge": 1.63, "iao_charge_in_the_clean_stack": 1.64}, {"atom": "O233", "bonds_angstrom": {"Hf196": 2.08, "Hf250": 2.105, "Hf214": 2.353, "Hf184": 2.76}, "bond_angles_degrees": [80.5, 86.9, 100.0, 100.5, 154.0, 156.8], "iao_charge": -0.79, "iao_charge_in_the_clean_stack": -0.82}], "new_bonds_angstrom": {"O225–Hf263": 2.77, "Hf226–O262": 2.26, "O256–H264": 0.97}, "broken_bonds_angstrom": {"Hf201–O210": 3.09, "Hf226–O233": 3.33}, "largest_move_of_a_host_atom_angstrom": {"within 5 Å": 0.46, "beyond": 0.49}, "hirshfeld_spins": {"Hf260": 0.26, "Hf192": 0.25, "Hf177": 0.11, "O246": 0.04}, "hyperfine_couplings_MHz": [{"atom": "Hf192", "isotope": "Hf-177", "isotropic": 83.6, "principal_values": [72.8, 75.1, 102.8]}, {"atom": "Hf260", "isotope": "Hf-177", "isotropic": 77.4, "principal_values": [65.7, 71.1, 95.3]}, {"atom": "O207", "isotope": "O-17", "isotropic": -24.2, "principal_values": [-34.4, -19.3, -18.9]}, {"atom": "O246", "isotope": "O-17", "isotropic": -16.6, "principal_values": [-28.1, -10.8, -10.8]}], "localised_orbitals": [{"eV": 2.67, "spin": "up", "filling": 1.0, "share_on_the_near_atoms": 0.54, "largest_shares": {"Hf260": 0.19, "Hf192": 0.18, "H264": 0.12, "O207": 0.07}}], "included_correction_for_periodic_images_eV": 0.0, "near_atoms_angstrom": {"H264": [0.0, 0.0, 0.0], "O256": [0.9, -0.38, -0.02], "O210": [0.39, 2.11, -0.69], "O239": [-1.16, -2.03, -0.61], "O246": [-1.52, 0.46, -1.99], "Hf261": [0.85, -2.5, -0.59], "O183": [0.67, 1.03, 2.45], "Hf187": [2.14, 1.13, -1.34], "Hf263": [2.15, -0.29, 1.84], "O262": [-1.39, 2.39, 1.03], "Hf192": [-2.78, -0.73, -0.87], "O191": [2.46, 1.64, 0.71], "Hf177": [-1.6, 2.39, -1.09], "Hf212": [0.69, 2.73, 1.25], "O248": [2.63, -1.87, 0.62], "O232": [1.66, -1.63, -2.38], "O259": [1.03, 1.16, -2.97], "O216": [-2.88, -1.36, 1.17], "Hf260": [-2.82, 1.03, 1.71], "O220": [-1.71, 0.01, 3.1], "O207": [-3.76, 1.05, -0.1], "Hf214": [-2.03, -3.29, 0.83], "O175": [2.72, -2.09], "O182": [0.04, 4.54, 0.38], "O195": [-0.61, 3.85], "O179": [-3.31, -1.92, -2.55], "O244": [-0.34, 3.65, 2.86], "O197": [-2.64, 4.06, -0.33], "Hf201": [1.06, 3.21, -3.5], "O206": [-3.36, 2.81, 2.44], "O200": [-4.37, 0.43, -2.51], "Hf226": [-1.8, 4.53, 1.63], "O217": [-4.36, 0.08, 2.86], "O171": [-5.06, -1.32, -0.5], "O162": [-0.07, 1.99, -4.91], "O253": [-1.4, -5.18, 0.16], "O229": [1.48, 5.29, -2.57], "O243": [-0.15, -5.43, 2.75], "O233": [-3.81, -4.7, 1.43], "O159": [2.15, 4.19, -4.95], "Hf250": [-3.73, -4.52, 3.52], "Hf184": [-3.64, 5.71, -1.05], "O231": [-3.29, 5.13, 3.17], "O155": [-0.74, 4.72, -4.99], "Hf196": [5.78, -5.53, 1.19]}}, "change of HSE06's formation energy in a cell of twice the area, eV": 0.07, "higher_forms_without_the_electronic_search": {"r²SCAN": [{"eV_higher": 0.79, "net_spin_moment_mu_B": 1, "new_bonds_angstrom": {"Hf192–H264": 2.26, "Hf260–H264": 2.29}, "broken_bonds_angstrom": {"Hf226–O233": 3.23}}]}}, {"charge": "−1", "formation_energy_eV": {"HSE06": 3.04, "HISS": 3.36, "r²SCAN": 2.45}, "in_HSE06": {"net_spin_moment_mu_B": 0, "atoms": [{"atom": "H264", "bonds_angstrom": {"Hf192": 1.991, "Hf260": 2.017, "Hf177": 2.321}, "bond_angles_degrees": [97.9, 98.3, 101.7], "iao_charge": -0.23}, {"atom": "Hf201", "bonds_angstrom": {"O159": 2.08, "O195": 2.096, "O259": 2.108, "O175": 2.152, "O162": 2.224, "O229": 2.289, "O155": 2.811}, "iao_charge": 1.66, "iao_charge_in_the_clean_stack": 1.67}, {"atom": "O210", "bonds_angstrom": {"Hf177": 2.028, "Hf212": 2.052, "Hf187": 2.114}, "bond_angles_degrees": [107.4, 108.0, 141.9], "iao_charge": -0.75, "iao_charge_in_the_clean_stack": -0.77}, {"atom": "Hf226", "bonds_angstrom": {"O244": 2.116, "O182": 2.182, "O243": 2.19, "O262": 2.195, "O197": 2.196, "O231": 2.225, "O253": 2.251, "O206": 2.773}, "iao_charge": 1.63, "iao_charge_in_the_clean_stack": 1.64}, {"atom": "O233", "bonds_angstrom": {"Hf196": 2.095, "Hf250": 2.118, "Hf214": 2.404, "Hf184": 2.65}, "bond_angles_degrees": [82.1, 88.7, 97.4, 100.0, 152.1, 160.2], "iao_charge": -0.8, "iao_charge_in_the_clean_stack": -0.82}], "new_bonds_angstrom": {"Hf177–H264": 2.32, "Hf192–H264": 1.99, "Hf226–O262": 2.2, "Hf260–H264": 2.02}, "broken_bonds_angstrom": {"Hf201–O210": 3.08, "Hf226–O233": 3.18}, "largest_move_of_a_host_atom_angstrom": {"within 5 Å": 0.62, "beyond": 0.41}, "included_correction_for_periodic_images_eV": 0.05, "near_atoms_angstrom": {"O256": [1.2, -0.38, -0.12], "H264": [-1.56, 0.45, 0.24], "O210": [0.34, 2.15, -0.67], "O239": [-1.14, -1.99, -0.62], "Hf261": [0.89, -2.4, -0.57], "O246": [-1.57, 0.49, -2.07], "Hf187": [2.04, 1.06, -1.31], "O183": [0.66, 1.05], "Hf263": [2.17, -0.27, 1.71], "Hf192": [-2.74, -0.7, -0.87], "Hf177": [-1.64, 2.38, -1.06], "O191": [2.45, 1.75, 0.69], "O262": [-1.45, 2.53, 1.08], "Hf212": [0.67, 2.77, 1.25], "O232": [1.66, -1.6, -2.45], "O259": [1.0, 1.2, -2.98], "Hf260": [-2.82, 1.05, 1.7], "O248": [2.64, -2.09, 0.83], "Hf214": [-1.99, -3.24, 0.8], "O175": [2.67, 2.94, -2.08], "O195": [-0.63, 3.89, -2.4], "O182": [0.07, 4.6, 0.37], "O244": [-0.33, 3.72, 2.87], "Hf201": [1.06, 3.25, -3.46], "O197": [-2.65, 4.12, -0.34], "O206": [-3.46, 2.69, 2.54], "Hf226": [-1.74, 4.64, 1.59], "O253": [-1.35, -5.12, 0.12], "O162": [-0.09, 2.01, -4.92], "O243": [-0.12, -5.36, 2.72], "O229": [5.32, -2.59], "O233": [-3.74, -4.79, 1.38], "Hf184": [-3.21, -5.72, -1.05], "Hf250": [-3.64, -4.54, 3.48], "O231": [-3.24, 5.08, 3.17], "O159": [2.15, 4.21, -4.95], "O155": [-0.75, 4.76, -4.99], "Hf196": [5.79, -5.54, 1.19]}}, "change of HSE06's formation energy in a cell of twice the area, eV": 0.02, "higher_forms_without_the_electronic_search": {"r²SCAN": [{"eV_higher": 0.38, "net_spin_moment_mu_B": 0, "new_bonds_angstrom": {"Hf170–H264": 1.91, "Hf215–H264": 2.28, "Hf255–H264": 2.01}}, {"eV_higher": 1.07, "net_spin_moment_mu_B": 0, "new_bonds_angstrom": {"Hf170–H264": 1.96, "Hf260–H264": 1.99}, "broken_bonds_angstrom": {"O206–Hf226": 2.86, "O240–Hf263": 3.2}}, {"eV_higher": 1.29, "net_spin_moment_mu_B": 0, "new_bonds_angstrom": {"Hf170–H264": 2.1, "Hf263–H264": 1.88}, "broken_bonds_angstrom": {"Hf178–O186": 3.01, "O240–Hf263": 3.31}}, {"eV_higher": 1.36, "net_spin_moment_mu_B": 0, "new_bonds_angstrom": {"O193–Hf222": 2.29, "Hf261–H264": 1.99, "Hf263–H264": 1.91}, "broken_bonds_angstrom": {"O152–Hf222": 2.84, "Hf187–O232": 3.35, "O193–Hf261": 2.88}}, {"eV_higher": 1.86, "net_spin_moment_mu_B": 0, "new_bonds_angstrom": {"O155–Hf201": 2.76, "O176–Hf221": 2.17, "Hf184–O186": 2.55, "O193–Hf222": 2.19, "Hf222–O234": 2.33, "Hf226–O262": 2.2, "Hf228–O247": 2.54, "Hf230–O237": 2.78, "O256–H264": 0.99}, "broken_bonds_angstrom": {"O152–Hf222": 3.37, "O153–Hf222": 2.99, "O176–Hf238": 2.99, "Hf178–O186": 3.29, "Hf184–O235": 2.88, "Hf187–O232": 3.1, "Hf201–O210": 3.12, "Hf226–O233": 3.36}}, {"eV_higher": 2.44, "net_spin_moment_mu_B": 0, "new_bonds_angstrom": {"Hf187–H264": 2.04, "Hf212–H264": 1.87, "Hf226–O262": 2.6}}]}}], "agreement_of_the_functionals": {"formation_energies_of_one_sign": "3 of 3"}, "run_times": ["r²SCAN relaxation in our DFT code (263 atoms): 176 s on 16 vCPUs (AMD EPYC).", "search of the defect's forms with the learned potential PET-MAD, 2 runs (264 atoms): 242 to 299 s each on 16 vCPUs (Intel Xeon).", "r²SCAN single point with a search for lower states in our DFT code (263 atoms): 182 s on 32 vCPUs (AMD EPYC).", "r²SCAN rough single points on the proposed forms in our DFT code, 8 runs (264 atoms): 159 to 405 s each on 16 vCPUs (AMD EPYC 9755, Intel Xeon 6975P-C).", "r²SCAN relaxation in our DFT code, 27 runs (263 to 264 atoms): 13 to 29 s each on one H100.", "relaxations with a learned potential, and not DFT, 6 runs (264 atoms): 5 to 20 s each on one shared H100.", "r²SCAN single point with a search for lower states in our DFT code, 3 runs (264 atoms): 18 to 19 s each on one H100.", "HSE06 relaxation in our DFT code, 2 runs (263 to 526 atoms): 33 to 49 s each on one H200.", "HSE06 single point with a search for lower states in our DFT code (263 atoms): 1,140 s on 32 vCPUs (AMD EPYC).", "HSE06 relaxation in our DFT code, 6 runs (264 to 527 atoms): 23 to 150 s each on one H100.", "HSE06 single point with a search for lower states in our DFT code, 4 runs (264 atoms): 59 to 61 s each on one H100.", "HISS single point with a search for lower states in our DFT code, 3 runs (264 atoms): 71 to 78 s each on one H100.", "HISS single point with a search for lower states in our DFT code (263 atoms): 1,463 s on 32 vCPUs (AMD EPYC).", "TASK single point with a search for lower states in our DFT code, 3 runs (264 atoms): 18 to 20 s each on one H100.", "TASK single point with a search for lower states in our DFT code (263 atoms): 170 s on 32 vCPUs (AMD EPYC)."]}